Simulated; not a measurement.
{"conductor": "Nb (bcc)", "space_group": "Im-3m (229)", "shape": "a free-standing (111) film", "atoms_in_the_bare_cut's_repeat": "Nb12", "nominal_thickness_nm_at_r²SCAN's_lattice": 1.15, "series": ["The (111) films of Nb (bcc)", "Conductors' bare films of about 1.15 nm in thickness"], "about": "The ballistic conductance counts the channels that are open along the current, with the atoms at rest. It's the most that this perfect periodic structure could pass, with ideal contacts, and isn't a resistivity: a real line conducts far less once it's longer than a mean free path, and roughness can scatter its surface's states most.", "method": "Plane-wave PAW DFT in VASP, in r²SCAN, PBEsol, RPBE and PBEsol+SOC, at 450 eV, with the datasets Nb_pv, about 15 Å of vacuum and no dipole correction. The structure is r²SCAN's, and in PBEsol and RPBE it's scaled evenly to that method's own bulk volume, without being relaxed again. PBEsol+SOC adds spin–orbit coupling to PBEsol's converged potential, without further self-consistency. The self-consistent run, which gives the work function, has a Gaussian smearing of 0.06 eV, and k-points that span 60 Å or more. In its fixed potential we took the bands and their slopes at 44 k-points in r²SCAN. Our own script then continued each level linearly across its cell of that mesh, found the chemical potential at 300 K, and averaged the number of open channels over the electrons' energies. The bulk's values are calculated likewise, along the same direction. The nominal thickness is that of a layer that holds the conductor's atoms at the bulk's mean volume for an atom. The excess energy is at 0 K, over as much of the bulk crystal as its atoms make. 1 fΩ m² is 10⁻¹⁵ Ω m², and one quantum is 77.5 µS.", "structure_found_by": "It's a flat cut through the crystal. It keeps r²SCAN's bulk lattice along its plane, in the shortest repeat. PBEsol relaxed all its atoms, both as cut and from a shaken start with no symmetry. The shaken one ended no lower, to within 5 meV, so r²SCAN then relaxed the other. Longer repeats and other packings weren't searched, so it needn't be the lowest form, and a real film might reconstruct or break up. r²SCAN's relaxation has 0.1 eV of smearing, and k-points that span 40 Å or more. With those it also tried a start with parallel moments and one with mixed signs. The cell is 0.014 eV lower with moments, so it was relaxed again with them, and the other methods start from those. Each method's final run also started from larger moments, whose state is taken, with no further relaxation, if it's over 3 meV lower. Another magnetic order may be lower still.", "tests": "Our sums gave free electrons' exact conductance within 1% in one, two and three dimensions, but they can miscount at a node or a small gap, usually upwards, unless the mesh there is very fine. Several metals' bulk conductances are within about 1% of those that a second code, our DFT code, gave by another method, and CoSi's and CuAl2's within 3%. A finer mesh moved most tested bulks' by at most about 1%. In seven films, of Cu, Ru, Mo, NiAl, MoP, CoSi and NbAs, a cutoff of 600 eV, 5 Å more vacuum, denser k-points or a finer mesh for the bands moved r²SCAN's conductance by at most 1.1%, its excess energy by 0.4% and its work function by 0.03 eV (0.7%). ", "lab_check": "The conductance hasn't been checked against measurements. The work functions missed our check, on 24 clean faces of ten elements, in films of 1.5 nm or more, against Derry, Kern and Worth's recommended values (as arXiv:1902.07811 quotes them). On average r²SCAN's were 0.28 eV (5.9%) off, PBEsol's 0.20 eV (4.2%) and RPBE's 0.41 eV (8.7%), mostly too low, where our mark was 5%. Their changes between faces were 38 to 43% off, against a mark of 35%, though about 89% had the right sign.", "doubts": ["Some of these results are doubtful; see the notes after them."], "results": {"r²SCAN": {"ballistic_conductance_along": {"[10-1]": {"in_quanta_of_2e2_over_h_per_nm_of_width": 5.12, "per_area_of_the_cross_section_per_fOhm_m2": 0.345, "the_bulk's_per_fOhm_m2": 1.85, "over_the_bulk's": 0.187, "quanta_with_the_chemical_potential_shifted_by_eV": {"-0.2": 10.6, "-0.1": 5.81, "+0.1": 6.26, "+0.2": 6.95}, "percent_in_the_up_spin": 50}, "[1-21]": {"in_quanta_of_2e2_over_h_per_nm_of_width": 5.11, "per_area_of_the_cross_section_per_fOhm_m2": 0.344, "the_bulk's_per_fOhm_m2": 1.86, "over_the_bulk's": 0.185, "quanta_with_the_chemical_potential_shifted_by_eV": {"-0.2": 10.6, "-0.1": 5.86, "+0.1": 6.08, "+0.2": 6.86}, "percent_in_the_up_spin": 50}}, "density_of_states_at_the_chemical_potential_per_eV_and_atom_of_the_conductor": 0.874, "the_bulk's_density_of_states": 1.43, "work_function_eV": 3.85, "excess_energy_eV_per_atom": 0.488, "excess_energy_per_nominal_surface_J_m2": 2.46, "moments_in_the_atoms'_spheres_muB": {"least": -0.53, "most": 0.53, "sum": 0.0}}, "PBEsol": {"lengths_scaled_by": 0.9894, "ballistic_conductance_along": {"[10-1]": {"in_quanta_of_2e2_over_h_per_nm_of_width": 7.86, "per_area_of_the_cross_section_per_fOhm_m2": 0.535, "the_bulk's_per_fOhm_m2": 1.91, "over_the_bulk's": 0.28, "quanta_with_the_chemical_potential_shifted_by_eV": {"-0.2": 12.3, "-0.1": 8.28, "+0.1": 7.71, "+0.2": 8.3}}, "[1-21]": {"in_quanta_of_2e2_over_h_per_nm_of_width": 8.01, "per_area_of_the_cross_section_per_fOhm_m2": 0.545, "the_bulk's_per_fOhm_m2": 1.93, "over_the_bulk's": 0.283, "quanta_with_the_chemical_potential_shifted_by_eV": {"-0.2": 12.2, "-0.1": 8.36, "+0.1": 7.72, "+0.2": 8.41}}}, "density_of_states_at_the_chemical_potential_per_eV_and_atom_of_the_conductor": 1.1, "the_bulk's_density_of_states": 1.44, "work_function_eV": 3.93, "excess_energy_eV_per_atom": 0.505, "excess_energy_per_nominal_surface_J_m2": 2.6, "moments_in_the_atoms'_spheres_muB": "none"}, "RPBE": {"lengths_scaled_by": 1.0061, "ballistic_conductance_along": {"[10-1]": {"in_quanta_of_2e2_over_h_per_nm_of_width": 7.15, "per_area_of_the_cross_section_per_fOhm_m2": 0.479, "the_bulk's_per_fOhm_m2": 1.83, "over_the_bulk's": 0.261, "quanta_with_the_chemical_potential_shifted_by_eV": {"-0.2": 11.9, "-0.1": 7.18, "+0.1": 7.42, "+0.2": 8.27}}, "[1-21]": {"in_quanta_of_2e2_over_h_per_nm_of_width": 7.2, "per_area_of_the_cross_section_per_fOhm_m2": 0.482, "the_bulk's_per_fOhm_m2": 1.85, "over_the_bulk's": 0.261, "quanta_with_the_chemical_potential_shifted_by_eV": {"-0.2": 11.9, "-0.1": 7.15, "+0.1": 7.36, "+0.2": 8.37}}}, "density_of_states_at_the_chemical_potential_per_eV_and_atom_of_the_conductor": 1.14, "the_bulk's_density_of_states": 1.55, "work_function_eV": 3.69, "excess_energy_eV_per_atom": 0.436, "excess_energy_per_nominal_surface_J_m2": 2.17, "moments_in_the_atoms'_spheres_muB": "none"}, "PBEsol+SOC": {"lengths_scaled_by": 0.9894, "ballistic_conductance_along": {"[10-1]": {"in_quanta_of_2e2_over_h_per_nm_of_width": 7.91, "per_area_of_the_cross_section_per_fOhm_m2": 0.539, "the_bulk's_per_fOhm_m2": 1.91, "over_the_bulk's": 0.282, "quanta_with_the_chemical_potential_shifted_by_eV": {"-0.2": 12.2, "-0.1": 8.26, "+0.1": 7.72, "+0.2": 8.33}}, "[1-21]": {"in_quanta_of_2e2_over_h_per_nm_of_width": 8.04, "per_area_of_the_cross_section_per_fOhm_m2": 0.548, "the_bulk's_per_fOhm_m2": 1.92, "over_the_bulk's": 0.285, "quanta_with_the_chemical_potential_shifted_by_eV": {"-0.2": 12.1, "-0.1": 8.33, "+0.1": 7.69, "+0.2": 8.41}}}, "density_of_states_at_the_chemical_potential_per_eV_and_atom_of_the_conductor": 1.1, "the_bulk's_density_of_states": 1.45}}, "agreement_on_the_conductance_per_area": {"[10-1]": {"range_across_methods_as_percent_of_their_mean": 41, "it_is": "below the bulk's in every method"}, "[1-21]": {"range_across_methods_as_percent_of_their_mean": 42, "it_is": "below the bulk's in every method"}}, "inside_the_film": {"about": "In r²SCAN. The shares of the conductance along [10-1] weigh each state by its projections on the atoms' spheres, which favour d orbitals.", "layers": 12, "spacings_of_the_top_layers_in_the_bulk_and_here_A": [[0.958, 0.666], [0.958, 0.822], [0.958, 1.106]], "percent_of_the_conductance_by_layer_from_the_top": [["Nb", 8.7], ["Nb", 10.4], ["Nb", 6.5], ["Nb", 7.7], ["Nb", 9.3], ["Nb", 7.5], ["Nb", 7.5], ["Nb", 9.3], ["Nb", 7.7], ["Nb", 6.5], ["Nb", 10.4], ["Nb", 8.7]]}, "structure_in_r²SCAN": {"repeat_A": [[4.695, 0.0, 0.0], [2.3475, 4.066, 0.0]], "currents'_directions": {"[10-1]": [1.0, 0.0, 0.0], "[1-21]": [0.0, -1.0, 0.0]}, "atoms_A": [["Nb", 4.695, 2.711, 7.842], ["Nb", 2.347, 1.355, 8.507], ["Nb", 0.0, 0.0, 9.33], ["Nb", 4.695, 2.711, 10.435], ["Nb", 2.347, 1.355, 11.321], ["Nb", 0.0, 0.0, 12.273], ["Nb", 4.695, 2.711, 13.227], ["Nb", 2.347, 1.355, 14.179], ["Nb", 0.0, 0.0, 15.065], ["Nb", 4.695, 2.711, 16.17], ["Nb", 2.347, 1.355, 16.993], ["Nb", 0.0, 0.0, 17.658]], "their_moments_muB": [0.54, 0.19, -0.22, 0.03, -0.06, -0.02, 0.02, 0.06, -0.03, 0.22, -0.19, -0.54]}, "notes_on_the_results": {"doubts": ["It has moments in r²SCAN, unlike the bulk in these runs. r²SCAN tends to overestimate a metal's moments, so they may be too large or spurious.", "The methods differ by over half on the largest moment, which is part of their spread."]}, "run_times": ["r²SCAN relaxation of a bulk crystal, in VASP, 2 runs (1 atoms): 17 to 34 s each on 16 vCPUs (AMD EPYC).", "r²SCAN bands of a bulk crystal, in VASP (1 atoms): 292 s on 16 vCPUs (Intel Xeon).", "PBEsol relaxation of a bulk crystal, in VASP, 2 runs (1 atoms): 4 to 11 s each on 16 vCPUs (AMD EPYC).", "PBEsol bands of a bulk crystal, in VASP (1 atoms): 96 s on 16 vCPUs (AMD EPYC).", "RPBE relaxation of a bulk crystal, in VASP, 2 runs (1 atoms): 6 to 15 s each on 16 vCPUs (AMD EPYC, Intel Xeon).", "RPBE bands of a bulk crystal, in VASP (1 atoms): 129 s on 16 vCPUs (AMD EPYC).", "PBEsol bands with spin–orbit coupling of a bulk crystal, in VASP (1 atoms): 426 s on 16 vCPUs (AMD EPYC).", "PBEsol relaxation of a film, in VASP, 2 runs (12 atoms): 419 to 1,660 s each on 16 vCPUs (AMD EPYC, Intel Xeon).", "r²SCAN relaxation of a film, in VASP, 2 runs (12 atoms): 805 to 1,414 s each on 16 vCPUs (AMD EPYC).", "r²SCAN single point of a film, in VASP, 3 runs (12 atoms): 849 to 1,812 s each on 16 vCPUs (AMD EPYC, Intel Xeon).", "r²SCAN bands of a film, in VASP (12 atoms): 3,634 s on 16 vCPUs (Intel Xeon).", "r²SCAN single point of a bulk crystal, in VASP (1 atoms): 42 s on 16 vCPUs (AMD EPYC).", "PBEsol bands of a film, in VASP (12 atoms): 873 s on 16 vCPUs (Intel Xeon).", "PBEsol single point of a film, in VASP (12 atoms): 249 s on 16 vCPUs (AMD EPYC).", "PBEsol single point of a bulk crystal, in VASP (1 atoms): 18 s on 16 vCPUs (AMD EPYC).", "RPBE bands of a film, in VASP (12 atoms): 1,056 s on 16 vCPUs (Intel Xeon).", "RPBE single point of a film, in VASP (12 atoms): 442 s on 16 vCPUs (Intel Xeon).", "RPBE single point of a bulk crystal, in VASP (1 atoms): 16 s on 16 vCPUs (AMD EPYC).", "PBEsol bands with spin–orbit coupling of a film, in VASP (12 atoms): 2,539 s on 16 vCPUs (AMD EPYC)."]}